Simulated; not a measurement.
{"formula": "Y3Co3Zn", "space_group": "Cmcm", "property": "Bader charges", "method": {"name": "r²SCAN, with Bader's analysis of the density", "program": "our DFT code", "known_error": "In our tests on over 100 crystals, our DFT code's and VASP's mean charges of an element differed by 0.01 e in the median, and by about 0.3 e at most, in perchlorates, where our DFT code's match a calculation with all the electrons."}, "notes": ["Sites are numbered by element in the order of the structure's list, and are given only where an element's atoms differ by 0.05 e or more.", "A Bader charge is not an oxidation state: in a salt it's usually smaller, and in an alloy it also counts how the atoms share the space.", "Our own script averages the atoms' charges, and gives any maximum of the density on a bond between two like atoms of a non-metal or metalloid to those atoms.", "Electrons between the atoms, as in an electride, count as an atom's unless the density has a maximum there.", "The remaining notes are on the crystal's structure and ground state.", "r²SCAN puts the magnetic metals Cr, Fe and Co too low in energy beside many of their compounds, so one that has been made can seem unstable, most of all where that element is among its competing phases.", "r²SCAN can give a metal moments that are too large, or that the real one lacks, and can choose the wrong order."], "structure": {"cell": {"a": 4.338, "b": 9.97, "c": 12.381}, "sites": [["Y", "4c", 0, -0.0128, 0.25], ["Y", "8f", 0, 0.2773, 0.1058], ["Co", "4c", 0, 0.6772, 0.25], ["Co", "8f", 0, 0.4317, 0.5861], ["Zn", "4a", 0, 0, 0]], "relaxed_in": "r²SCAN", "starting_structure": "a calculated one from the Alexandria database"}, "values": {"mean_charges_e": {"Y": 1.45, "Co": -1.25, "Zn": -0.62}, "charges_of_unlike_sites_e": {"Co1": -1.58, "Co2": -1.08}, "mean_basin_volumes_Å3": {"Y": 17.0, "Co": 21.2, "Zn": 19.4}}, "ground_state": {"method": "r²SCAN", "program": "our DFT code", "energy_above_hull_meV_per_atom": 37, "magnetic_order": "antiferromagnetic"}, "run_times": {"this_property": ["Our DFT code, r²SCAN single point with Bader charges (28 atoms, 216 k-points, spin-polarised): 4.1 min on 16 vCPUs (AMD EPYC)."]}}